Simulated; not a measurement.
{"formula": "Tl2MnTi2Se6", "space_group": "C2/m", "property": "band gap", "method": {"name": "HSE06, without phonons or spin–orbit coupling, but for the values that name the coupling", "program": "dft", "known_error": "In our tests on 44 magnetic insulators of 3d metals, HSE06 missed the measured gap, mostly an edge of absorption, by 0.7 eV on average, and was usually too wide."}, "notes": ["The least direct gap is taken within one spin.", "HSE06's band edges were sought on its k-mesh, at points where the ground state's bands lie at or near their edges, and where its own levels pointed to a narrower gap. So a place that symmetry doesn't fix is usually taken from those bands, and is only rough.", "HSE06 can hold up moments and open a false gap in a compound that is really a metal, as many with one d electron or a mixed valence are.", "That is with the moments along c, and is only an estimate, since a magnet's band edges may be other states in the two methods.", "Coordinates of k are in the reciprocal axes of the conventional cell.", "The remaining notes are on the crystal's structure and ground state.", "r²SCAN+rVV10 can choose the wrong magnetic order, or give one to a crystal that really has none."], "caution": "The crystal's structure or ground state is in some doubt; see the notes after the results.", "values": {"band_gap_eV": 0.71, "gap_type": "indirect", "valence_top_at": "near k = (0, 0.36, 0.5)", "conduction_bottom_at": "near k = (0.59, 0.06, −0.3)", "least_direct_gap_eV": 0.99, "least_direct_gap_at": "near k = (0, 0.4, 0.5)", "band_gap_with_spin_orbit_eV": 0.67}, "structure": {"cell": {"a": 6.45, "b": 11.175, "c": 7.936, "beta": 105.26}, "sites": [["Tl", "4g", 0, 0.1632, 0], ["Mn", "2c", 0, 0, 0.5], ["Ti", "4h", 0, 0.3318, 0.5], ["Se", "4i", 0.2858, 0, 0.3091], ["Se", "8j", 0.2348, 0.1707, 0.6912]], "relaxed_in": "r²SCAN+rVV10", "starting_structure": "a calculated one from the Alexandria database"}, "ground_state": {"method": "r²SCAN+rVV10", "program": "dft", "energy_above_hull_meV_per_atom": 22, "band_gap_eV": 0.24, "band_gap_with_spin_orbit_eV": 0.2, "magnetic_order": "ferromagnetic"}, "notes_on_the_results": {"notes": ["Both edges belong to the majority spin.", "The gap with spin–orbit coupling is HSE06's, less the 0.04 eV that the coupling takes from the gap in r²SCAN+rVV10 on this structure.", "The coupling changes the ground state's gap by at most a third, and on average narrows its direct gaps by under a third of the least one, so the bands are taken not to be inverted by it.", "The remaining notes are on the crystal's structure and ground state.", "Calculated moments can open a gap as narrow as this crystal's in one that is really a metal, as r²SCAN's do in TaSe₂, though a real gap may also be wider."]}, "run_times": {"this_property": ["HSE06 single point with band energies, 3 runs (11 atoms, 30 k-points, spin-polarised): from 42 s (bands at 9 k-points) to 69 s (bands at 8 k-points) on 16 vCPUs (Intel Xeon), summing to 2.9 min.", "PBEsol+U single point (11 atoms, 12 k-points, spin-polarised): 6 s on 4 vCPUs (Intel Xeon).", "HSE06 single point (11 atoms, 30 k-points, spin-polarised): 31 s on 16 vCPUs (Intel Xeon).", "Together these used 55 vCPU-minutes."]}}